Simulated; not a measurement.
{"series": "Binding of C₄H₄O₆²⁻, to give M(III) with 1 × L-tartrate, at a net charge of +1", "what_changes": "the element M", "about": "These values are gathered from the members' own records, and the series may have further members that aren't given here. A pair of members is compared in the methods that have both. The methods disagree on it if two put it in opposite orders, each by more than any stated margin, and it's otherwise too close to tell if one is within that margin. Signs are counted likewise. A percentage is null where the mean size is within the margin. Agreement between methods doesn't show that they're right.", "quantities": [{"quantity": "log₁₀ K of binding, with 12 outer waters", "methods_and_checks": ["Single points in def2-TZVPD and SMD water, with any CCSD(T) in a local approximation (DLPNO) and near its basis limit, on B3LYP-D4's structures and vibrations of the lowest forms that a learned potential proposed, at 25 °C. Any CCSD(T) has ωB97M-V's outer waters. All methods share their arrangements, which scatter by about 6 kJ/mol a solute, so small differences between members may be chance. Against 553 binding constants that were measured, or follow from measured constants, ωB97M-V's values with 12 outer waters were 2.5 powers of ten off on average (50% of their mean size), with a mean error of +1.8. The other methods' average misses were: PBE0-D3(BJ) 3.3, r²SCAN-D4 2.9, CCSD(T) 2.5 (on 131). Between like-charged cases that differ only in the ion or the ligand, the 2741 changes were off by 67% of their measured mean size, and 92% of the 1754 of a power of ten or more had the right sign. Within one oxidation state, the 2708 changes were off by 67% of their measured mean size, and 92% of the 1736 of a power of ten or more had the right sign. The check of ωB97M-V, whose marks were 2 powers of ten, 50% and 85%, was missed."], "members": [{"member": "Al", "note": "[Al(H₂O)₆]³⁺ + C₄H₄O₆²⁻ ⇌ [Al(C₄H₄O₆)(H₂O)₄]⁺ + 2 H₂O.", "ωB97M-V": 7.0, "PBE0-D3(BJ)": 8.5, "r²SCAN-D4": 7.2, "CCSD(T)": 8.2}, {"member": "Sc", "note": "[Sc(H₂O)₇]³⁺ + C₄H₄O₆²⁻ ⇌ [Sc(C₄H₄O₆)(H₂O)₄]⁺ + 3 H₂O.", "ωB97M-V": 7.3, "PBE0-D3(BJ)": 9.7, "r²SCAN-D4": 8.5}, {"member": "Ti", "note": "[Ti(H₂O)₆]³⁺ + C₄H₄O₆²⁻ ⇌ [Ti(C₄H₄O₆)(H₂O)₄]⁺ + 2 H₂O.", "ωB97M-V": 7.9, "PBE0-D3(BJ)": 10.1, "r²SCAN-D4": 9.9}, {"member": "V", "note": "[V(H₂O)₆]³⁺ + C₄H₄O₆²⁻ ⇌ [V(C₄H₄O₆)(H₂O)₄]⁺ + 2 H₂O.", "ωB97M-V": 5.5, "PBE0-D3(BJ)": 8.1, "r²SCAN-D4": 8.2}, {"member": "Cr", "note": "[Cr(H₂O)₆]³⁺ + C₄H₄O₆²⁻ ⇌ [Cr(C₄H₄O₆)(H₂O)₄]⁺ + 2 H₂O.", "ωB97M-V": 8.6, "PBE0-D3(BJ)": 10.4, "r²SCAN-D4": 10.0}, {"member": "Mn", "note": "[Mn(H₂O)₆]³⁺ + C₄H₄O₆²⁻ ⇌ [Mn(C₄H₄O₆)(H₂O)₄]⁺ + 2 H₂O.", "ωB97M-V": 10.3, "PBE0-D3(BJ)": 11.5, "r²SCAN-D4": 11.2}, {"member": "Fe", "note": "[Fe(H₂O)₆]³⁺ + C₄H₄O₆²⁻ ⇌ [Fe(C₄H₄O₆)(H₂O)₄]⁺ + 2 H₂O.", "ωB97M-V": 7.9, "PBE0-D3(BJ)": 9.9, "r²SCAN-D4": 10.3}, {"member": "Co", "note": "[Co(H₂O)₆]³⁺ + C₄H₄O₆²⁻ ⇌ [Co(C₄H₄O₆)(H₂O)₄]⁺ + 2 H₂O.", "ωB97M-V": 11.4, "PBE0-D3(BJ)": 13.7, "r²SCAN-D4": 14.1}, {"member": "Ga", "note": "[Ga(H₂O)₆]³⁺ + C₄H₄O₆²⁻ ⇌ [Ga(C₄H₄O₆)(H₂O)₄]⁺ + 2 H₂O.", "ωB97M-V": 5.8, "PBE0-D3(BJ)": 8.2, "r²SCAN-D4": 6.8}, {"member": "Y", "note": "[Y(H₂O)₈]³⁺ + C₄H₄O₆²⁻ ⇌ [Y(C₄H₄O₆)(H₂O)₅]⁺ + 3 H₂O.", "ωB97M-V": 8.7, "PBE0-D3(BJ)": 11.2, "r²SCAN-D4": 9.6}, {"member": "Mo", "note": "[Mo(H₂O)₆]³⁺ + C₄H₄O₆²⁻ ⇌ [Mo(C₄H₄O₆)(H₂O)₃]⁺ + 3 H₂O.", "ωB97M-V": 7.6, "PBE0-D3(BJ)": 11.1, "r²SCAN-D4": 9.9}, {"member": "Ru", "note": "[Ru(H₂O)₆]³⁺ + C₄H₄O₆²⁻ ⇌ [Ru(C₄H₄O₆)(H₂O)₄]⁺ + 2 H₂O.", "ωB97M-V": 11.4, "PBE0-D3(BJ)": 12.8, "r²SCAN-D4": 13.7}, {"member": "In", "note": "[In(H₂O)₆]³⁺ + C₄H₄O₆²⁻ ⇌ [In(C₄H₄O₆)(H₂O)₄]⁺ + 2 H₂O.", "ωB97M-V": 3.8, "PBE0-D3(BJ)": 5.2, "r²SCAN-D4": 4.9}, {"member": "La", "note": "[La(H₂O)₉]³⁺ + C₄H₄O₆²⁻ ⇌ [La(C₄H₄O₆)(H₂O)₇]⁺ + 2 H₂O.", "ωB97M-V": 4.1, "PBE0-D3(BJ)": 5.5, "r²SCAN-D4": 5.6}, {"member": "Ce", "note": "[Ce(H₂O)₈]³⁺ + C₄H₄O₆²⁻ ⇌ [Ce(C₄H₄O₆)(H₂O)₆]⁺ + 2 H₂O.", "ωB97M-V": 3.5, "PBE0-D3(BJ)": 4.6, "r²SCAN-D4": 4.8}, {"member": "Bi", "note": "[Bi(H₂O)₈]³⁺ + C₄H₄O₆²⁻ ⇌ [Bi(C₄H₄O₆)(H₂O)₅]⁺ + 3 H₂O.", "ωB97M-V": 7.9, "PBE0-D3(BJ)": 10.6, "r²SCAN-D4": 8.9}], "agreement": {"margin": 0.5, "all methods": {"on_each_member's_sign": {"agree": 16, "disagree": 0}, "on_each_pair's_order": {"agree": 92, "disagree": 4, "too_close_to_tell": 24}}, "PBE0-D3(BJ) against ωB97M-V": {"on_each_member's_sign": {"agree": 16, "disagree": 0}, "on_each_pair's_order": {"agree": 96, "disagree": 1, "too_close_to_tell": 23}, "mean_difference": 2.02, "mean_absolute_difference_as_percent_of_the_mean_size": 27.3, "mean_absolute_difference_in_changes_between_members_as_percent_of_their_mean_size": 27.0}, "r²SCAN-D4 against ωB97M-V": {"on_each_member's_sign": {"agree": 16, "disagree": 0}, "on_each_pair's_order": {"agree": 97, "disagree": 2, "too_close_to_tell": 21}, "mean_difference": 1.56, "mean_absolute_difference_as_percent_of_the_mean_size": 21.0, "mean_absolute_difference_in_changes_between_members_as_percent_of_their_mean_size": 30.5}}}, {"quantity": "log₁₀ K of binding, with no outer waters", "methods_and_checks": ["Single points in def2-TZVPD and SMD water, with any CCSD(T) in a local approximation (DLPNO) and near its basis limit, on B3LYP-D4's structures and vibrations of the lowest forms that a learned potential proposed, at 25 °C. Each species' form was chosen by ωB97M-V, allowing for outer waters, and so needn't be its lowest without them, or in another method. Against 553 binding constants that were measured, or follow from measured constants, ωB97M-V's values with no outer waters were 9.3 powers of ten off on average (185% of their mean size), with a mean error of +9.3. The other methods' average misses were: PBE0-D3(BJ) 10.0, r²SCAN-D4 10.1, LC-ωPBE-D3(BJ) 10.4, CCSD(T) 9.1 (on 188). Between like-charged cases that differ only in the ion or the ligand, the 2741 changes were off by 121% of their measured mean size, and 93% of the 1754 of a power of ten or more had the right sign. Within one oxidation state, the 2708 changes were off by 120% of their measured mean size, and 93% of the 1736 of a power of ten or more had the right sign. The check of ωB97M-V, whose marks were 2 powers of ten, 50% and 85%, was missed."], "members": [{"member": "Al", "note": "[Al(H₂O)₆]³⁺ + C₄H₄O₆²⁻ ⇌ [Al(C₄H₄O₆)(H₂O)₄]⁺ + 2 H₂O.", "ωB97M-V": 19.7, "PBE0-D3(BJ)": 20.3, "r²SCAN-D4": 19.5, "LC-ωPBE-D3(BJ)": 20.3, "CCSD(T)": 20.8}, {"member": "Sc", "note": "[Sc(H₂O)₇]³⁺ + C₄H₄O₆²⁻ ⇌ [Sc(C₄H₄O₆)(H₂O)₄]⁺ + 3 H₂O.", "ωB97M-V": 18.8, "PBE0-D3(BJ)": 19.1, "r²SCAN-D4": 18.6, "LC-ωPBE-D3(BJ)": 19.7}, {"member": "Ti", "note": "[Ti(H₂O)₆]³⁺ + C₄H₄O₆²⁻ ⇌ [Ti(C₄H₄O₆)(H₂O)₄]⁺ + 2 H₂O.", "ωB97M-V": 20.4, "PBE0-D3(BJ)": 21.2, "r²SCAN-D4": 21.9, "LC-ωPBE-D3(BJ)": 20.7}, {"member": "V", "note": "[V(H₂O)₆]³⁺ + C₄H₄O₆²⁻ ⇌ [V(C₄H₄O₆)(H₂O)₄]⁺ + 2 H₂O.", "ωB97M-V": 21.6, "PBE0-D3(BJ)": 22.6, "r²SCAN-D4": 23.9, "LC-ωPBE-D3(BJ)": 22.3}, {"member": "Cr", "note": "[Cr(H₂O)₆]³⁺ + C₄H₄O₆²⁻ ⇌ [Cr(C₄H₄O₆)(H₂O)₄]⁺ + 2 H₂O.", "ωB97M-V": 22.1, "PBE0-D3(BJ)": 23.3, "r²SCAN-D4": 23.9, "LC-ωPBE-D3(BJ)": 22.7}, {"member": "Mn", "note": "[Mn(H₂O)₆]³⁺ + C₄H₄O₆²⁻ ⇌ [Mn(C₄H₄O₆)(H₂O)₄]⁺ + 2 H₂O.", "ωB97M-V": 29.6, "PBE0-D3(BJ)": 30.2, "r²SCAN-D4": 31.3, "LC-ωPBE-D3(BJ)": 30.2}, {"member": "Fe", "note": "[Fe(H₂O)₆]³⁺ + C₄H₄O₆²⁻ ⇌ [Fe(C₄H₄O₆)(H₂O)₄]⁺ + 2 H₂O.", "ωB97M-V": 23.3, "PBE0-D3(BJ)": 24.6, "r²SCAN-D4": 26.2, "LC-ωPBE-D3(BJ)": 24.2}, {"member": "Co", "note": "[Co(H₂O)₆]³⁺ + C₄H₄O₆²⁻ ⇌ [Co(C₄H₄O₆)(H₂O)₄]⁺ + 2 H₂O.", "ωB97M-V": 27.4, "PBE0-D3(BJ)": 28.3, "r²SCAN-D4": 29.2, "LC-ωPBE-D3(BJ)": 28.3}, {"member": "Ga", "note": "[Ga(H₂O)₆]³⁺ + C₄H₄O₆²⁻ ⇌ [Ga(C₄H₄O₆)(H₂O)₄]⁺ + 2 H₂O.", "ωB97M-V": 20.1, "PBE0-D3(BJ)": 20.1, "r²SCAN-D4": 19.8, "LC-ωPBE-D3(BJ)": 20.3}, {"member": "Y", "note": "[Y(H₂O)₈]³⁺ + C₄H₄O₆²⁻ ⇌ [Y(C₄H₄O₆)(H₂O)₅]⁺ + 3 H₂O.", "ωB97M-V": 12.6, "PBE0-D3(BJ)": 12.5, "r²SCAN-D4": 11.8, "LC-ωPBE-D3(BJ)": 13.2}, {"member": "Mo", "note": "[Mo(H₂O)₆]³⁺ + C₄H₄O₆²⁻ ⇌ [Mo(C₄H₄O₆)(H₂O)₃]⁺ + 3 H₂O.", "ωB97M-V": 18.0, "PBE0-D3(BJ)": 18.9, "r²SCAN-D4": 18.6, "LC-ωPBE-D3(BJ)": 18.8}, {"member": "Ru", "note": "[Ru(H₂O)₆]³⁺ + C₄H₄O₆²⁻ ⇌ [Ru(C₄H₄O₆)(H₂O)₄]⁺ + 2 H₂O.", "ωB97M-V": 24.3, "PBE0-D3(BJ)": 25.1, "r²SCAN-D4": 26.4, "LC-ωPBE-D3(BJ)": 23.9}, {"member": "In", "note": "[In(H₂O)₆]³⁺ + C₄H₄O₆²⁻ ⇌ [In(C₄H₄O₆)(H₂O)₄]⁺ + 2 H₂O.", "ωB97M-V": 14.6, "PBE0-D3(BJ)": 15.6, "r²SCAN-D4": 15.4, "LC-ωPBE-D3(BJ)": 15.3}, {"member": "La", "note": "[La(H₂O)₉]³⁺ + C₄H₄O₆²⁻ ⇌ [La(C₄H₄O₆)(H₂O)₇]⁺ + 2 H₂O.", "ωB97M-V": 8.5, "PBE0-D3(BJ)": 8.4, "r²SCAN-D4": 8.7, "LC-ωPBE-D3(BJ)": 7.8}, {"member": "Ce", "note": "[Ce(H₂O)₈]³⁺ + C₄H₄O₆²⁻ ⇌ [Ce(C₄H₄O₆)(H₂O)₆]⁺ + 2 H₂O.", "ωB97M-V": 11.1, "PBE0-D3(BJ)": 10.9, "r²SCAN-D4": 11.8, "LC-ωPBE-D3(BJ)": 10.4}, {"member": "Bi", "note": "[Bi(H₂O)₈]³⁺ + C₄H₄O₆²⁻ ⇌ [Bi(C₄H₄O₆)(H₂O)₅]⁺ + 3 H₂O.", "ωB97M-V": 17.2, "PBE0-D3(BJ)": 17.1, "r²SCAN-D4": 16.3, "LC-ωPBE-D3(BJ)": 17.9}], "agreement": {"margin": 0.5, "all methods": {"on_each_member's_sign": {"agree": 16, "disagree": 0}, "on_each_pair's_order": {"agree": 113, "disagree": 0, "too_close_to_tell": 7}}, "PBE0-D3(BJ) against ωB97M-V": {"on_each_member's_sign": {"agree": 16, "disagree": 0}, "on_each_pair's_order": {"agree": 115, "disagree": 0, "too_close_to_tell": 5}, "mean_difference": 0.556, "mean_absolute_difference_as_percent_of_the_mean_size": 3.2, "mean_absolute_difference_in_changes_between_members_as_percent_of_their_mean_size": 9.0}, "r²SCAN-D4 against ωB97M-V": {"on_each_member's_sign": {"agree": 16, "disagree": 0}, "on_each_pair's_order": {"agree": 114, "disagree": 0, "too_close_to_tell": 6}, "mean_difference": 0.875, "mean_absolute_difference_as_percent_of_the_mean_size": 6.1, "mean_absolute_difference_in_changes_between_members_as_percent_of_their_mean_size": 20.9}, "LC-ωPBE-D3(BJ) against ωB97M-V": {"on_each_member's_sign": {"agree": 16, "disagree": 0}, "on_each_pair's_order": {"agree": 115, "disagree": 0, "too_close_to_tell": 5}, "mean_difference": 0.419, "mean_absolute_difference_as_percent_of_the_mean_size": 3.3, "mean_absolute_difference_in_changes_between_members_as_percent_of_their_mean_size": 8.6}}}, {"quantity": "the product's shortest bond from the centre to that ligand, in Å", "methods_and_checks": ["B3LYP-D4 in C-PCM water, with no outer waters. Each species' form was chosen by ωB97M-V, allowing for outer waters, and so needn't be its lowest without them, or in another method."], "members": [{"member": "Al", "note": "In [Al(C₄H₄O₆)(H₂O)₄]⁺.", "B3LYP-D4": 1.815}, {"member": "Sc", "note": "In [Sc(C₄H₄O₆)(H₂O)₄]⁺.", "B3LYP-D4": 2.052}, {"member": "Ti", "note": "In [Ti(C₄H₄O₆)(H₂O)₄]⁺.", "B3LYP-D4": 1.864}, {"member": "V", "note": "In [V(C₄H₄O₆)(H₂O)₄]⁺.", "B3LYP-D4": 1.838}, {"member": "Cr", "note": "In [Cr(C₄H₄O₆)(H₂O)₄]⁺.", "B3LYP-D4": 1.871}, {"member": "Mn", "note": "In [Mn(C₄H₄O₆)(H₂O)₄]⁺.", "B3LYP-D4": 1.815}, {"member": "Fe", "note": "In [Fe(C₄H₄O₆)(H₂O)₄]⁺.", "B3LYP-D4": 1.853}, {"member": "Co", "note": "In [Co(C₄H₄O₆)(H₂O)₄]⁺.", "B3LYP-D4": 1.84}, {"member": "Ga", "note": "In [Ga(C₄H₄O₆)(H₂O)₄]⁺.", "B3LYP-D4": 1.882}, {"member": "Y", "note": "In [Y(C₄H₄O₆)(H₂O)₅]⁺.", "B3LYP-D4": 2.299}, {"member": "Mo", "note": "In [Mo(C₄H₄O₆)(H₂O)₃]⁺.", "B3LYP-D4": 2.062}, {"member": "Ru", "note": "In [Ru(C₄H₄O₆)(H₂O)₄]⁺.", "B3LYP-D4": 1.917}, {"member": "In", "note": "In [In(C₄H₄O₆)(H₂O)₄]⁺.", "B3LYP-D4": 2.102}, {"member": "La", "note": "In [La(C₄H₄O₆)(H₂O)₇]⁺.", "B3LYP-D4": 2.561}, {"member": "Ce", "note": "In [Ce(C₄H₄O₆)(H₂O)₆]⁺.", "B3LYP-D4": 2.442}, {"member": "Bi", "note": "In [Bi(C₄H₄O₆)(H₂O)₅]⁺.", "B3LYP-D4": 2.159}]}]}